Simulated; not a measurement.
{"formula": "Fe3Al8", "space_group": "C2/c", "property": "Bader charges", "method": {"name": "r²SCAN, with Bader's analysis of the density", "program": "our DFT code", "known_error": "In our tests on over 100 crystals, our DFT code's and VASP's mean charges of an element differed by 0.01 e in the median, and by about 0.3 e at most, in perchlorates, where our DFT code's match a calculation with all the electrons."}, "notes": ["Sites are numbered by element in the order of the structure's list, and are given only where an element's atoms differ by 0.05 e or more.", "A Bader charge is not an oxidation state: in a salt it's usually smaller, and in an alloy it also counts how the atoms share the space.", "Our own script averages the atoms' charges, and gives any maximum of the density on a bond between two like atoms of a non-metal or metalloid to those atoms.", "Electrons between the atoms, as in an electride, count as an atom's unless the density has a maximum there.", "The remaining notes are on the crystal's structure and ground state.", "r²SCAN puts the magnetic metals Cr, Fe and Co too low in energy beside many of their compounds, so one that has been made can seem unstable, most of all where that element is among its competing phases.", "r²SCAN can give a metal moments that are too large, or that the real one lacks, and can choose the wrong order."], "values": {"mean_charges_e": {"Fe": -3.6, "Al": 1.35}, "charges_of_unlike_sites_e": {"Fe1": -3.71, "Fe2": -3.55, "Al1": 1.31, "Al2": 1.38, "Al3": 1.26, "Al4": 1.45}, "mean_basin_volumes_Å3": {"Fe": 26.4, "Al": 8.7}}, "structure": {"cell": {"a": 11.227, "b": 6.391, "c": 8.587, "beta": 104.7}, "sites": [["Fe", "4e", 0, 0.0783, 0.25], ["Fe", "8f", 0.1758, 0.4278, 0.4248], ["Al", "8f", 0.0602, 0.4268, 0.1384], ["Al", "8f", 0.0968, 0.1292, 0.5473], ["Al", "8f", 0.1292, 0.2146, 0.894], ["Al", "8f", 0.2234, 0.1148, 0.2805]], "relaxed_in": "r²SCAN", "starting_structure": "a calculated one from the Open Quantum Materials Database"}, "ground_state": {"method": "r²SCAN", "program": "our DFT code", "energy_above_hull_meV_per_atom": 10, "magnetic_order": "antiferromagnetic"}, "notes_on_the_results": {"notes": ["The remaining notes are on the crystal's structure and ground state.", "Against the structure on which the magnetic orders were first compared, the lowest one's relaxation shifts atoms by up to 0.05 Å."]}, "run_times": {"this_property": ["Our DFT code, r²SCAN single point with Bader charges (44 atoms, 160 k-points, spin-polarised): 6.4 min on 16 vCPUs (Intel Xeon)."]}}